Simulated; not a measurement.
{"formula": "Zn2MoO4(SeO3)", "space_group": "P2_1", "property": "relaxed structure and ground state", "method": {"name": "optB88-vdW", "program": "VASP 6.6.1", "in_general": "The crystal is relaxed with density functional theory in VASP, a plane-wave PAW code, using optB88-vdW, a nonlocal van der Waals functional, with spin. DFT starts from a learned potential's guess (PET-MAD or PET-OMat) where that lies near the starting structure, and from the starting structure too where the guess goes far. A few collinear magnetic orders are tried wherever a moment survives, and the relaxation keeps the starting symmetry unless such an order lowers it. All this is at 0 K, for perfectly ordered crystals, without zero-point energy, spin–orbit coupling or a Hubbard U. VASP gives the energies, forces and stresses, and our own optimiser moves the atoms and the cell, with the stress corrected for the finite cutoff."}, "values": {"volume_Å3_per_atom": 14.14, "density_g_per_cm3": 4.46, "formation_energy_eV_per_atom": -1.648, "band_gap_eV": 3.62, "least_direct_gap_eV": 3.62, "magnetic_order": "none"}, "structure": {"cell": {"a": 5.175, "b": 8.361, "c": 7.279, "beta": 99.03}, "sites": [["Zn", "2a", 0.0304, 0, 0.2713], ["Zn", "2a", 0.4406, 0.1792, 0.9837], ["Mo", "2a", 0.4276, 0.6653, 0.484], ["Se", "2a", 0.036, 0.8811, 0.8805], ["O", "2a", 0.169, 0.3461, 0.9524], ["O", "2a", 0.2054, 0.7004, 0.8757], ["O", "2a", 0.225, 0.5115, 0.5519], ["O", "2a", 0.2484, 0.8456, 0.4505], ["O", "2a", 0.2591, 0.9799, 0.0479], ["O", "2a", 0.2904, 0.1898, 0.3391], ["O", "2a", 0.4799, 0.108, 0.7323]], "relaxed_in": "optB88-vdW", "starting_structure": "a measured one from the Crystallography Open Database", "before_relaxation": {"space_group": "P2_1", "cell": {"a": 5.181, "b": 8.324, "c": 7.154, "beta": 98.41}, "sites": [["Zn", "2a", 0.0326, 0, 0.2727], ["Zn", "2a", 0.4387, 0.1808, 0.9939], ["Mo", "2a", 0.4259, 0.6681, 0.4849], ["Se", "2a", 0.0429, 0.8792, 0.8822], ["O", "2a", 0.1622, 0.3446, 0.9532], ["O", "2a", 0.2018, 0.6987, 0.8757], ["O", "2a", 0.2207, 0.5145, 0.5447], ["O", "2a", 0.2507, 0.8475, 0.4551], ["O", "2a", 0.2667, 0.9731, 0.0444], ["O", "2a", 0.304, 0.1872, 0.3297], ["O", "2a", 0.4735, 0.1173, 0.7305]]}}, "measured": ["Measured at 293 K: a = 5.181 Å, b = 8.324 Å, c = 7.154 Å and β = 98.41° (Nguyen et al., Inorganic Chemistry, 2011; COD 4325286). The relaxed volume is 1.9% larger. In the measured cell, the relaxed fractional coordinates put every atom within 0.11 Å of its measured place."], "notes_on_the_results": {"notes": ["Relaxed Zn₂MoO₄(SeO₃): space group P2_1, 22 atoms in the primitive cell, 14.14 Å³ per atom, 4.46 g/cm³", "Neighbours: Zn1 has 6 O at 1.99 to 2.24 Å [ZnO₆ octahedron, uneven bonds, angles 69 to 106°]. Zn2 has 4 O (2 at 1.96, 1 at 1.97 and 1 at 2.00 Å) [ZnO₄, with angles of 95 to 126°]. Mo has 4 O (1 at 1.77, 2 at 1.78 and 1 at 1.80 Å) [MoO₄ tetrahedron]. Se has 3 O (2 at 1.75 and 1 at 1.76 Å) [SeO₃ trigonal pyramid]. O1 and O5 have 1 Se at 1.75 to 1.76 Å and 2 Zn at 1.97 to 2.20 Å. O2 has 1 Se at 1.75 Å and 2 Zn at 1.96 and 2.24 Å. O3, O4, O6 and O7 have 1 Mo at 1.77 to 1.80 Å and 1 Zn at 1.96 to 2.09 Å (Mo–O–Zn 120 to 148°). The shortest Zn–Mo distance is 3.37 Å and Zn–Zn 3.54 Å.", "Formation energy: −1.648 eV per atom, from hcp Zn (space group P6_3/mmc), bcc Mo (space group Im-3m), trigonal Se (space group P3_121) and O₂ molecules.", "Magnetism: no moments survive from a start with parallel spins.", "Band gap (optB88-vdW): 3.62 eV, direct, at Γ. The valence bands are as high at a point near k = (0.07, 0.06, 0.14), to within 0.01 eV. Here k is in the reciprocal axes of the conventional cell."]}, "run_times": {"this_calculation": ["The learned potential PET-MAD, first guess at the structure, which DFT may not use (22 atoms): 18 s on 4 vCPUs (AMD EPYC).", "VASP, optB88-vdW single point, 2 runs (22 atoms): 1.9 min (72 k-points) and 2.4 min (20 k-points, spin-polarised, light settings) on 32 vCPUs (AMD EPYC).", "The learned potential PET-OMat, finite-difference Hessian to precondition DFT's relaxation (22 atoms): 13 s on 4 vCPUs (AMD EPYC).", "VASP, optB88-vdW relaxation (22 atoms, 20 k-points, 4 steps): 2.7 min on 32 vCPUs (AMD EPYC).", "VASP, optB88-vdW single point with band energies (22 atoms, 36 k-points, bands at 110 k-points): 4.2 min on 32 vCPUs (AMD EPYC).", "Together these used 6.1 vCPU-hours."]}}